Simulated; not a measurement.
{"step": "HMe-amd* → Me-amd* + H*", "abbreviations": {"HMe-amd": "N,N'-dimethylacetamidine, C4H10N2", "Me-amd": "N,N'-dimethylacetamidinate, C4H9N2"}, "face": "NiAl(110)", "about": "Part of a network of reactions for the thermal atomic layer deposition of NiAl on itself. The slab was cut from the crystal at rev-vdW-DF2's lattice (a = 2.881 Å), and is 6.2 Å thick, with its lowest 50% of atoms held and Al and Ni outermost. In rev-vdW-DF2 it had the lowest surface energy of 8 endings of 5 low-index faces that aren't polar, each in its smallest cell, at chemical potentials midway between those of the film's equilibria with its two neighbouring solids. In rev-vdW-DF2's tests of this slab with Cl, CO and an adatom, a finer k-mesh than the energies' moved an energy of adsorption by up to 0.02 eV (1.2%), a wider cell (where the site was the same) by 0.01 eV (1.1%), and more held layers by 0.04 eV (2.9%), where the percentages are of those energies' mean size.", "method": "Plane-wave PAW DFT in our DFT code. rev-vdW-DF2 made the structures and vibrations, from starts that learned potentials proposed, and r²SCAN+rVV10, optB88-vdW and RPBE are single points on those structures. optB88-vdW is close kin to rev-vdW-DF2, so their agreement shows little, and RPBE has no dispersion, so it binds large fragments too weakly. A star marks what is adsorbed. Each fragment is alone in its cell on a clean face, where a film that grows is crowded and rough. Energies are electronic, with no zero-point energy unless they say so. The slab is Al32Ni32, with its lowest 32 atoms held, in a cell of 0.94 nm² by 25 Å, with a dipole correction. Its k-mesh is 2×2 shifted for structures and 3×3 for energies, which are extrapolated from a Gaussian smearing of 0.2 eV. Each energy had a search for lower electronic states. rev-vdW-DF2's also tested for a magnet, and the other methods have spin only where it found one. Wavenumbers are with the slab held still, so by the reduced mass the stretch of a bond to one of its atoms is too low, by up to about half where that atom is much the lighter. Reactants and products are each at their lowest found, and apart, from runs that aren't among those timed here. Free molecules and solids were relaxed in rev-vdW-DF2 too, in cells and meshes of their own, and each method has one cutoff for them and the slab. Atoms count as bonded within 1.22 times the sum of their covalent radii plus 0.1 Å, and hollows of different stacking aren't told apart.", "search": "The learned potential PET-MAD began 18 scans and 40 guesses with the bonds half made, and refined the lowest, which it also tried at 24 other places. Another learned potential climbed from 32 copies of the lowest tops. DFT tried 2 of the lowest paths, and a lower one may exist. Moves between sites and conformers are taken to be faster than the step. One calculator jumped between all these structures, which is the likely cause of any warning on its trajectory's energy.", "known_errors": ["Against 15 barriers of small molecules on Ru, Rh, Ir and NiAl, derived from measurements (three are those of functionals that match molecular beams, one of them RPBE), the mean absolute error was 0.41 eV (46% of the mean size) in rev-vdW-DF2, 0.50 (55%) in r²SCAN+rVV10, 0.35 (39%) in optB88-vdW and 0.16 (18%) in RPBE. On average rev-vdW-DF2 put the 7 from the gas 0.56 eV (77%) too low, the 5 splittings on the surface 0.29 eV (31%) too low and the 3 recombinations 0.28 eV (22%) too high. In rev-vdW-DF2, 29 differences between them of over 0.2 eV (0.87 on average) were 58% off, and 86% had the right sign. So rev-vdW-DF2 missed our pass mark (0.2 eV and 25%, with differences under 50% off and 85% right in sign). RPBE met it. Trends between faces are barely tested. No measured case had a halogen, a precursor or a large ligand, or was on Mo or a silicide.", "A random 162 steps were searched again on PET-MAD alone, about three times as hard and from another seed. In rev-vdW-DF2 its top was over 0.1 eV lower (about 14% of a typical barrier) in 24, and that much higher in 11. Only 10 of the lower ones were converged saddles that lead to the products, and those were at most 0.5 eV lower.", "As a test of the program alone, VASP made r²SCAN+rVV10 single points on the same structures for 1099 steps of smaller fragments without spin. Its barriers differed from our DFT code's by a mean 0.004 eV (0.6% of their mean size), and by at most 0.03."], "outcome": "The top is a saddle that was converged on DFT's forces, with a negative curvature along its mode. DFT relaxations from its two sides gave the structures before and after it. Those could stop at 0.05 eV/Å, so either may be a shelf and no true minimum.", "top_above_the_reactants_eV": {"rev-vdW-DF2": 0.52, "r²SCAN+rVV10": 0.63, "optB88-vdW": 0.52, "RPBE": 0.16, "range": "0.47 eV, 103% of their mean size (0.11 eV without RPBE)"}, "top_above_the_free_molecule_eV": {"rev-vdW-DF2": -0.81, "r²SCAN+rVV10": -0.94, "optB88-vdW": -0.86, "RPBE": 0.46, "range": "1.40 eV, 182% of their mean size (0.13 eV without RPBE)", "signs": "differ, but only by RPBE's"}, "reaction_energy_eV": {"rev-vdW-DF2": -0.33, "r²SCAN+rVV10": -0.32, "optB88-vdW": -0.39, "RPBE": -0.73, "range": "0.41 eV, 93% of their mean size (0.07 eV without RPBE)", "signs": "agree"}, "rates": {"about": "By transition-state theory, at kT/h over the highest in free energy of the top and the two sides, with no tunnelling, diffusion or count of equivalent paths. Where two fragments meet, a constant is per site, and is to be multiplied by both coverages. The adsorbate's atoms vibrate harmonically on a rigid slab, with imaginary modes and those under 50 cm⁻¹ raised to that, which understates the entropy of what is loosely bound.", "°C": [200, 300, 400], "forward": {"rev-vdW-DF2_zero_point_change_to_the_top_eV": -0.19, "rev-vdW-DF2_prefactor_over_the_top_at_300_°C_per_s": "1.7e+14", "log10_rate_constant_per_s": {"rev-vdW-DF2": [10.6, 11.3, 11.8], "r²SCAN+rVV10": [9.4, 10.3, 11.0], "optB88-vdW": [10.7, 11.4, 11.9], "RPBE": [13.0, 13.1, 13.1], "range": [3.6, 2.8, 2.1], "range_without_RPBE": [1.3, 1.1, 0.9]}}, "backward": {"rev-vdW-DF2_zero_point_change_to_the_top_eV": -0.04, "rev-vdW-DF2_prefactor_over_the_top_at_300_°C_per_s": "4.0e+12", "log10_rate_constant_per_s": {"rev-vdW-DF2": [3.9, 5.4, 6.5], "r²SCAN+rVV10": [2.9, 4.6, 5.8], "optB88-vdW": [3.3, 5.0, 6.2], "RPBE": [2.0, 3.7, 4.9], "range": [1.9, 1.7, 1.6], "range_without_RPBE": [1.0, 0.8, 0.7]}}, "from_the_gas": {"about": "Of an ideal gas that is trapped at every collision, and then either leaves or takes this step, on 15 sites a nm².", "collisions_per_site_and_s_at_10_Pa": [8700.0, 7900.0, 7300.0], "log10_chance_per_collision": {"rev-vdW-DF2": [0.0, 0.0, 0.0], "r²SCAN+rVV10": [0.0, 0.0, 0.0], "optB88-vdW": [0.0, 0.0, 0.0], "RPBE": [-10.8, -10.1, -9.5], "range": [10.8, 10.1, 9.5], "range_without_RPBE": [0.0, 0.0, 0.0]}}}, "in_rev-vdW-DF2": {"apart": {"HMe-amd*": "N to 1 Al and 1 Ni; C to 1 Ni; N to 1 Al", "Me-amd*": "N to 1 Al (×2)", "H*": "H to 1 Al and 2 Ni"}, "along_the_path": {"before": {"eV_against_the_top_on_the_structures_mesh": -0.5, "parting_N11–H12_Å": 1.04, "bonded": "N to 1 Al"}, "top": {"eV_against_the_top_on_the_structures_mesh": 0.0, "parting_N11–H12_Å": 1.37, "bonded": "N to 1 Al (×2); H to 1 Ni"}, "after": {"eV_against_the_top_on_the_structures_mesh": -0.94, "parting_N11–H12_Å": 3.51, "bonded": "N to 1 Al (×2); H to 2 Ni"}}, "at_the_top": {"bonds_to_the_slab_Å": {"N5–Al(s)": [2.01], "N11–Al(s)": [2.14], "H12–Ni(s)": [1.68]}, "own_bonds_Å": {"C1–N5": 1.46, "N5–C6": 1.32, "C6–C7": 1.5, "C6–N11": 1.37, "N11–C13": 1.46}, "bader_charge_e": -0.61, "bader_charges_e": {"C1": 0.31, "N5": -1.33, "C6": 0.99, "C7": 0.02, "N11": -1.21, "C13": 0.3}, "work_function_eV": {"clean": 4.89, "with_it": 3.28}, "d_band_centre_of_the_bonded_atoms_when_clean_eV": -1.53, "largest_move_of_a_slab_atom_Å": 0.2, "wavenumbers_cm-1": "950i 45 72 87 98 130 177 206 213 248 267 328 368 400 509 556 595 780 891 922 983 1011 1030 1078 1103 1110 1132 1154 1336 1351 1383 1404 1412 1423 1427 1436 1441 1450 1519 2865 2906 2939 2948 2973 2976 2994 2999 3072", "structure_Å": "C1 0.00 0.00 2.90; H2 -0.98 0.33 3.29; H3 0.71 -0.09 3.74; H4 0.36 0.79 2.23; N5 -0.11 -1.25 2.16; C6 -0.51 -2.32 2.82; C7 -0.85 -2.26 4.28; H8 0.06 -2.12 4.89; H9 -1.50 -1.40 4.47; H10 -1.36 -3.16 4.62; N11 -0.62 -3.50 2.13; H12 0.46 -3.58 1.29; C13 -0.75 -4.76 2.87; H14 -1.79 -4.93 3.19; H15 -0.07 -4.80 3.74; H16 -0.47 -5.57 2.18; Al(s) 0.35 -1.23 0.20; Al(s) -1.34 -3.59 0.12; Ni(s) 1.24 -3.61 -0.20"}}, "notes": ["In RPBE the reactant lies above the free molecule at this structure, so that method's rates here mean little.", "No barrier was sought between the gas and its adsorbed state."], "run_times": ["a search for a fragment's poses with the learned potential PET-MAD (80 atoms): 528 s on 16 vCPUs (AMD EPYC).", "a search for a step's saddles with the learned potential PET-MAD (80 atoms): 761 s on 16 vCPUs (AMD EPYC).", "rev-vdW-DF2 search for a saddle and its ends in our DFT code, with the learned potential PET-MAD choosing the steps (80 atoms): 732 s on 16 vCPUs (AMD EPYC).", "rev-vdW-DF2 relaxation of a slab in our DFT code (64 atoms): 23 s on 16 vCPUs (AMD EPYC).", "rev-vdW-DF2 single point on a slab in our DFT code, with a search for lower electronic states, 3 runs (64 to 80 atoms): 12 to 227 s each on 16 vCPUs (AMD EPYC).", "r²SCAN+rVV10 single point on a slab in our DFT code, with a search for lower electronic states, 2 runs (64 to 80 atoms): 68 to 143 s each on 16 vCPUs (AMD EPYC).", "optB88-vdW single point on a slab in our DFT code, with a search for lower electronic states, 2 runs (64 to 80 atoms): 25 to 53 s each on 16 vCPUs (AMD EPYC).", "RPBE single point on a slab in our DFT code, with a search for lower electronic states, 2 runs (64 to 80 atoms): 17 to 41 s each on 16 vCPUs (AMD EPYC).", "searches for saddles and their ends with a learned potential, and not DFT (80 atoms): 23 s on one shared H100.", "rev-vdW-DF2 force constants of an adsorbate by finite differences in our DFT code, 3 runs (80 atoms): 406 to 630 s each on 16 vCPUs (AMD EPYC)."]}